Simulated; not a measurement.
{"material": "amorphous Si₀.₉Y₀.₁O₁.₉₅ on GaN", "family": "amorphous insulators on GaN and silicon carbide", "design": {"channel": "GaN", "host": "Si", "guest": "Y", "share": 0.1, "nitrogen": 0}, "what": "one cell of amorphous Si₀.₉Y₀.₁O₁.₉₅", "formula": "Y4O76Si35", "method": "Quenched from the melt with the learned potential PET-MAD, which also gave the vibrations, and relaxed with its cell in r²SCAN (our DFT code). The gap with vibrations is from one snapshot, so its difference from the gap at rest is noisy. A gap is at Γ. It passes over one filled level for every 20 anions, and up to as many empty ones that are spread over fewer than ten atoms. The optical permittivity is from r²SCAN in VASP.", "check_against_measurements": {"summary": "Barriers for holes were compared with 18 photoemission values from three groups, mostly of simple oxides on GaN. A change of insulator within one group's values was 0.63 eV off, against 1.03 eV for predicting no change, but among the metal oxides alone it was hardly better than predicting no change. Barriers for electrons failed the same check (1.6 eV off, no better than no change), and oxynitrides, the interface's own dipole and the other properties are unchecked.", "properties": {"barrier for holes": {"bar": "missed, with an error in a change of 0.63 eV, where 0.5 was allowed and predicting no change gives 1.03", "least_change_taken_as_resolved": "0.65 eV"}}, "failed": {"barrier for electrons": "an error in a change of 1.63 eV, against a bar of 0.50 and 1.60 for predicting no change"}}, "known_limit": "Against 12 measured cases on GaN and SiC, ten of this method's conduction edges were within about 0.8 eV, as often high as low. MgO's was about 3 eV too low, and that of an oxide of Al and Ti 1.5 eV too high. So a change in the barrier for electrons between insulators was no better than predicting none.", "caveats": ["By our own rule, a cell is partly crystallised if its cations' strongest Bragg peak is over half a perfect crystal's. Glassy ones have 0.15 to 0.4 of it, and some lie between.", "The hybrid's gaps of these glasses can miss those of real films by about 2 eV either way. Silica's is 9.9 eV against a measured 8.9 (Afanas'ev and Stesmans, 2000), and MgO's barriers on GaN are 2.3 eV for holes and 0.1 for electrons, against a measured 1.2 and 2.8 (Supardan and colleagues, 2019)."], "quench_ps": 13.8, "partly_crystallised": false, "density_g_cm3": 2.587, "optical_permittivity_zz": 2.342, "gap_ev": {"r2scan": 5.519, "hse06": 6.617, "dielectric_dependent_pbe0": 9.175, "dielectric_dependent_pbe0_with_vibrations": 8.866}, "cations": {"Si": {"anions_around": 4.0, "median_bond_angstrom": 1.618}, "Y": {"anions_around": 7.0, "median_bond_angstrom": 2.378}}, "largest_force_left_ev_angstrom": 0.031, "structure_from_learned_potential": {"lattice_angstrom": [[11.855, 0.0, 0.0], [0.0, 11.855, 0.0], [0.0, 0.0, 11.855]], "sites_fractional": [["O", 0.1803, 0.8233, 0.5208], ["Si", 0.2383, 0.0245, 0.7788], ["O", 0.5485, 0.2609, 0.9866], ["O", 0.1045, 0.0506, 0.773], ["Si", 0.0675, 0.4257, 0.8151], ["O", 0.1175, 0.5201, 0.8936], ["Y", 0.2042, 0.5908, 0.0311], ["O", 0.7383, 0.7124, 0.5087], ["Si", 0.8837, 0.2628, 0.8998], ["O", 0.7641, 0.5584, 0.9188], ["O", 0.3846, 0.8139, 0.0139], ["Si", 0.7609, 0.5414, 0.0555], ["O", 0.2951, 0.249, 0.4507], ["Si", 0.6934, 0.9414, 0.0159], ["O", 0.935, 0.2255, 0.0241], ["O", 0.7452, 0.9729, 0.894], ["Si", 0.0239, 0.6851, 0.2556], ["Si", 0.617, 0.3136, 0.8775], ["O", 0.4918, 0.2471, 0.5658], ["Y", 0.202, 0.4974, 0.3001], ["O", 0.2056, 0.6092, 0.46], ["O", 0.5847, 0.2386, 0.768], ["O", 0.5964, 0.8498, 0.0003], ["O", 0.648, 0.48, 0.0945], ["O", 0.7408, 0.9132, 0.6754], ["Si", 0.9834, 0.0403, 0.8323], ["O", 0.4263, 0.6888, 0.5407], ["O", 0.0923, 0.408, 0.4111], ["Si", 0.1793, 0.1729, 0.4779], ["O", 0.6181, 0.0771, 0.6088], ["O", 0.8621, 0.5388, 0.5663], ["Si", 0.6987, 0.8051, 0.4169], ["O", 0.0448, 0.6716, 0.596], ["O", 0.9609, 0.5616, 0.2654], ["O", 0.3644, 0.3209, 0.2204], ["O", 0.231, 0.9451, 0.1081], ["O", 0.5635, 0.4383, 0.8647], ["Si", 0.813, 0.7781, 0.173], ["Y", 0.3198, 0.5684, 0.6098], ["O", 0.0527, 0.4701, 0.683], ["O", 0.5224, 0.5702, 0.3253], ["Si", 0.4393, 0.6507, 0.247], ["Si", 0.5046, 0.7535, 0.0194], ["O", 0.2661, 0.1158, 0.249], ["Si", 0.0245, 0.1256, 0.0537], ["Si", 0.0046, 0.3115, 0.3798], ["O", 0.7258, 0.9311, 0.4601], ["O", 0.6381, 0.5148, 0.5117], ["O", 0.8743, 0.4681, 0.0867], ["O", 0.9477, 0.373, 0.8549], ["O", 0.5244, 0.6549, 0.9266], ["Si", 0.9681, 0.5724, 0.6483], ["O", 0.5831, 0.3663, 0.3565], ["O", 0.1484, 0.6592, 0.2092], ["Si", 0.7866, 0.6338, 0.8101], ["Si", 0.2228, 0.2559, 0.7086], ["O", 0.2776, 0.9482, 0.673], ["O", 0.5645, 0.8017, 0.4034], ["O", 0.0779, 0.1938, 0.3908], ["O", 0.1617, 0.1544, 0.0425], ["Si", 0.4367, 0.7827, 0.4444], ["Si", 0.4658, 0.5384, 0.8786], ["O", 0.4412, 0.1318, 0.1232], ["Si", 0.3812, 0.3143, 0.5333], ["Si", 0.1154, 0.7095, 0.4851], ["O", 0.1805, 0.7627, 0.9768], ["O", 0.1551, 0.3195, 0.8045], ["O", 0.3824, 0.9021, 0.4817], ["O", 0.3998, 0.5605, 0.7647], ["O", 0.6231, 0.2415, 0.1861], ["O", 0.9141, 0.6176, 0.7649], ["O", 0.3536, 0.5581, 0.1936], ["O", 0.4819, 0.1675, 0.3342], ["Si", 0.7919, 0.2163, 0.4961], ["Si", 0.1852, 0.0659, 0.1498], ["O", 0.2115, 0.0416, 0.4804], ["O", 0.5157, 0.701, 0.1467], ["O", 0.3101, 0.35, 0.6466], ["O", 0.9958, 0.0235, 0.967], ["O", 0.8286, 0.0962, 0.5523], ["Si", 0.2597, 0.8686, 0.996], ["O", 0.8957, 0.2939, 0.4627], ["Si", 0.5671, 0.1659, 0.0852], ["Si", 0.7294, 0.0028, 0.5746], ["O", 0.7029, 0.6029, 0.7045], ["Si", 0.7967, 0.8922, 0.7969], ["O", 0.9516, 0.336, 0.2547], ["Si", 0.7349, 0.592, 0.5716], ["O", 0.381, 0.4975, 0.9795], ["O", 0.7741, 0.7662, 0.8395], ["O", 0.7501, 0.2956, 0.9031], ["O", 0.1449, 0.2136, 0.6044], ["Si", 0.2619, 0.9298, 0.5391], ["O", 0.2946, 0.1509, 0.76], ["O", 0.1035, 0.4526, 0.1402], ["Si", 0.3823, 0.1874, 0.2368], ["O", 0.7081, 0.1867, 0.3889], ["O", 0.7106, 0.2784, 0.5889], ["O", 0.7675, 0.668, 0.1085], ["O", 0.0467, 0.0678, 0.1788], ["Y", 0.4806, 0.4257, 0.1181], ["O", 0.4208, 0.4418, 0.4852], ["O", 0.783, 0.8934, 0.1056], ["Si", 0.5451, 0.4781, 0.4217], ["O", 0.9489, 0.7709, 0.1815], ["O", 0.0303, 0.735, 0.3831], ["Si", 0.9721, 0.4513, 0.1804], ["O", 0.9087, 0.1558, 0.8155], ["O", 0.9267, 0.9284, 0.7806], ["O", 0.2714, 0.9601, 0.8924], ["Si", 0.6012, 0.2353, 0.3218], ["O", 0.3764, 0.7403, 0.3264], ["O", 0.7585, 0.7831, 0.298], ["Si", 0.602, 0.2094, 0.6371], ["O", 0.6445, 0.0614, 0.0579]]}, "structure_after_r2scan": {"lattice_angstrom": [[11.66, 0.173, -0.082], [0.173, 11.777, 0.12], [-0.082, 0.12, 11.943]], "sites_fractional": [["O", 0.1711, 0.819, 0.5335], ["Si", 0.2436, 0.018, 0.7805], ["O", 0.5643, 0.2726, 0.9854], ["O", 0.1065, 0.0424, 0.7728], ["Si", 0.0813, 0.432, 0.8166], ["O", 0.1237, 0.5247, 0.8984], ["Y", 0.2013, 0.6116, 0.0309], ["O", 0.7394, 0.7006, 0.4987], ["Si", 0.8934, 0.2697, 0.8948], ["O", 0.7596, 0.5535, 0.9169], ["O", 0.354, 0.7723, 0.0119], ["Si", 0.7514, 0.5393, 0.0532], ["O", 0.3034, 0.2334, 0.4574], ["Si", 0.6627, 0.9398, 0.003], ["O", 0.9449, 0.2343, 0.0209], ["O", 0.7201, 0.9724, 0.8844], ["Si", 0.0184, 0.6934, 0.2511], ["Si", 0.6226, 0.3174, 0.8698], ["O", 0.5061, 0.2427, 0.5649], ["Y", 0.2073, 0.4962, 0.2986], ["O", 0.1986, 0.6108, 0.4599], ["O", 0.5907, 0.2304, 0.771], ["O", 0.5587, 0.8566, 0.9829], ["O", 0.6363, 0.4786, 0.0896], ["O", 0.7581, 0.8978, 0.6722], ["Si", 0.9881, 0.0391, 0.8398], ["O", 0.4292, 0.6736, 0.5307], ["O", 0.0985, 0.4085, 0.4123], ["Si", 0.1806, 0.1698, 0.4852], ["O", 0.6312, 0.068, 0.6147], ["O", 0.8584, 0.5233, 0.5758], ["Si", 0.6977, 0.8016, 0.4126], ["O", 0.0214, 0.6751, 0.5823], ["O", 0.9559, 0.5702, 0.2655], ["O", 0.3446, 0.3443, 0.2529], ["O", 0.2477, 0.9479, 0.1121], ["O", 0.5602, 0.4392, 0.8445], ["Si", 0.7985, 0.7772, 0.1652], ["Y", 0.3181, 0.5595, 0.6038], ["O", 0.0691, 0.4818, 0.6851], ["O", 0.5229, 0.5708, 0.3236], ["Si", 0.4399, 0.6532, 0.2416], ["Si", 0.4911, 0.7448, 0.0147], ["O", 0.2809, 0.1175, 0.2526], ["Si", 0.0372, 0.1335, 0.0551], ["Si", 0.0086, 0.3142, 0.3839], ["O", 0.7306, 0.9243, 0.4595], ["O", 0.6353, 0.5056, 0.5153], ["O", 0.8688, 0.4685, 0.0909], ["O", 0.9596, 0.3766, 0.8466], ["O", 0.5224, 0.6484, 0.9252], ["Si", 0.9655, 0.5717, 0.6486], ["O", 0.5962, 0.3682, 0.3465], ["O", 0.1444, 0.6652, 0.2055], ["Si", 0.7827, 0.6326, 0.8102], ["Si", 0.2308, 0.2554, 0.7087], ["O", 0.2837, 0.937, 0.68], ["O", 0.5611, 0.8042, 0.4021], ["O", 0.0838, 0.1939, 0.3912], ["O", 0.1763, 0.1608, 0.0458], ["Si", 0.4338, 0.7752, 0.4406], ["Si", 0.46, 0.537, 0.8725], ["O", 0.4375, 0.1999, 0.1261], ["Si", 0.3896, 0.3063, 0.5316], ["Si", 0.1054, 0.7124, 0.4825], ["O", 0.1456, 0.7852, 0.9817], ["O", 0.1723, 0.3241, 0.8063], ["O", 0.3753, 0.8914, 0.4846], ["O", 0.3855, 0.5703, 0.7641], ["O", 0.6476, 0.2245, 0.1886], ["O", 0.9122, 0.616, 0.7648], ["O", 0.3542, 0.5654, 0.1832], ["O", 0.4914, 0.1773, 0.3343], ["Si", 0.8054, 0.2091, 0.5044], ["Si", 0.1998, 0.07, 0.1534], ["O", 0.204, 0.036, 0.4931], ["O", 0.5178, 0.709, 0.1456], ["O", 0.3204, 0.3449, 0.644], ["O", 0.0112, 0.0295, 0.9729], ["O", 0.8438, 0.0832, 0.5542], ["Si", 0.2471, 0.8693, 0.9993], ["O", 0.9049, 0.2918, 0.4718], ["Si", 0.5693, 0.1788, 0.0861], ["Si", 0.7422, 0.9919, 0.5739], ["O", 0.6981, 0.609, 0.7024], ["Si", 0.7931, 0.8891, 0.8027], ["O", 0.9479, 0.3429, 0.2625], ["Si", 0.7313, 0.5853, 0.5725], ["O", 0.379, 0.4914, 0.9732], ["O", 0.7704, 0.7632, 0.8485], ["O", 0.7588, 0.3067, 0.8936], ["O", 0.1462, 0.2188, 0.6074], ["Si", 0.2579, 0.9208, 0.5481], ["O", 0.2998, 0.1432, 0.7586], ["O", 0.1019, 0.4564, 0.1459], ["Si", 0.3796, 0.2109, 0.2526], ["O", 0.7193, 0.1836, 0.3979], ["O", 0.7258, 0.2681, 0.5999], ["O", 0.755, 0.6662, 0.1039], ["O", 0.0597, 0.0747, 0.1804], ["Y", 0.4688, 0.419, 0.1149], ["O", 0.4227, 0.4324, 0.476], ["O", 0.7546, 0.8889, 0.0933], ["Si", 0.5478, 0.4739, 0.4174], ["O", 0.937, 0.7758, 0.1722], ["O", 0.0287, 0.7493, 0.3741], ["Si", 0.9692, 0.4572, 0.1854], ["O", 0.9136, 0.1576, 0.8176], ["O", 0.9242, 0.9267, 0.8045], ["O", 0.2801, 0.9574, 0.8976], ["Si", 0.6168, 0.2344, 0.3209], ["O", 0.3728, 0.7405, 0.321], ["O", 0.7507, 0.7837, 0.2912], ["Si", 0.6144, 0.2009, 0.6426], ["O", 0.6067, 0.0558, 0.0506]]}, "run_times": ["r²SCAN and HSE06 on the channel's crystal in our DFT code (4 atoms): 11 s on 16 vCPUs (Intel Xeon).", "melt, quench and vibrations of the glass with PET-MAD, 6 runs (115 atoms): 2,351 to 2,452 s each on 4 vCPUs (AMD EPYC).", "r²SCAN relaxation of the glass in our DFT code, 6 runs (115 atoms): 103 to 440 s each on 16 vCPUs (AMD EPYC).", "levels of the glass in our DFT code, once with HSE06 and twice with dielectric-dependent PBE0, 6 runs (115 atoms): 226 to 365 s each on 16 vCPUs (AMD EPYC).", "melt and quench of the insulator on the channel with PET-MAD, 10 runs (295 atoms): 897 to 1,769 s each on 16 vCPUs (AMD EPYC, Intel Xeon).", "r²SCAN relaxation of the stack in our DFT code, 10 runs (385 atoms): 435 to 673 s each on 16 vCPUs (AMD EPYC, Intel Xeon)."]}